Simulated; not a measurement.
{"series": "Responses to fields and strains: GaN with n La on cation sites, in a cell of 48 formula units, as a film at -2% strain", "what_changes": "the number n", "about": "These values are gathered from the members' own records, and the series may have further members that aren't given here. A pair of members is compared in the methods that have both. The methods disagree on it if two put it in opposite orders, each by more than any stated margin, and it's otherwise too close to tell if one is within that margin. Signs are counted likewise. A percentage is null where the mean size is within the margin. Agreement between methods doesn't show that they're right.", "quantities": [{"quantity": "the wurtzite phase's static permittivity along c", "methods_and_checks": ["DFT, for one domain at 0 K, from structures that the learned potential PET-MAD proposed. Each functional has its own relaxations. Against measurements, the static permittivity of stress-free cells in r²SCAN+rVV10 had errors of +0 to +1% (2 values) in GaN."], "members": [{"member": "n = 0 (Ga48N48)", "r²SCAN+rVV10": 10.3, "r²SCAN": 10.4, "PBEsol": 10.91, "LDA": 10.45}, {"member": "n = 4 (Ga44La4N48)", "r²SCAN+rVV10": 12.19, "r²SCAN": 12.3, "PBEsol": 12.94, "LDA": 12.46}, {"member": "n = 8 (Ga40La8N48)", "r²SCAN+rVV10": 14.15, "r²SCAN": 14.32, "PBEsol": 15.02, "LDA": 14.55}, {"member": "n = 16 (Ga32La16N48)", "r²SCAN+rVV10": 19.23, "r²SCAN": 19.33, "PBEsol": 20.42, "LDA": 19.78}], "agreement": {"margin": 0.05, "all methods": {"on_each_member's_sign": {"agree": 4, "disagree": 0}, "on_each_pair's_order": {"agree": 6, "disagree": 0}}, "r²SCAN against r²SCAN+rVV10": {"on_each_member's_sign": {"agree": 4, "disagree": 0}, "on_each_pair's_order": {"agree": 6, "disagree": 0}, "mean_difference": 0.12, "mean_absolute_difference_as_percent_of_the_mean_size": 0.9, "mean_absolute_difference_in_changes_between_members_as_percent_of_their_mean_size": 0.8}, "PBEsol against r²SCAN+rVV10": {"on_each_member's_sign": {"agree": 4, "disagree": 0}, "on_each_pair's_order": {"agree": 6, "disagree": 0}, "mean_difference": 0.855, "mean_absolute_difference_as_percent_of_the_mean_size": 6.1, "mean_absolute_difference_in_changes_between_members_as_percent_of_their_mean_size": 6.5}, "LDA against r²SCAN+rVV10": {"on_each_member's_sign": {"agree": 4, "disagree": 0}, "on_each_pair's_order": {"agree": 6, "disagree": 0}, "mean_difference": 0.343, "mean_absolute_difference_as_percent_of_the_mean_size": 2.5, "mean_absolute_difference_in_changes_between_members_as_percent_of_their_mean_size": 4.6}}}, {"quantity": "the wurtzite phase's e33, in C/m²", "methods_and_checks": ["DFT, for one domain at 0 K, from structures that the learned potential PET-MAD proposed. Each functional has its own relaxations. This quantity wasn't checked against measurements in GaN."], "members": [{"member": "n = 0 (Ga48N48)", "r²SCAN+rVV10": 0.59, "r²SCAN": 0.52, "PBEsol": 0.55, "LDA": 0.62}, {"member": "n = 4 (Ga44La4N48)", "r²SCAN+rVV10": 0.66, "r²SCAN": 0.6, "PBEsol": 0.66, "LDA": 0.73}, {"member": "n = 8 (Ga40La8N48)", "r²SCAN+rVV10": 0.64, "r²SCAN": 0.56, "PBEsol": 0.66, "LDA": 0.75}, {"member": "n = 16 (Ga32La16N48)", "r²SCAN+rVV10": 0.25, "r²SCAN": 0.17, "PBEsol": 0.28, "LDA": 0.34}], "agreement": {"margin": 0.015, "all methods": {"on_each_member's_sign": {"agree": 4, "disagree": 0}, "on_each_pair's_order": {"agree": 5, "disagree": 1}}, "r²SCAN against r²SCAN+rVV10": {"on_each_member's_sign": {"agree": 4, "disagree": 0}, "on_each_pair's_order": {"agree": 6, "disagree": 0}, "mean_difference": -0.0725, "mean_absolute_difference_as_percent_of_the_mean_size": 13.6, "mean_absolute_difference_in_changes_between_members_as_percent_of_their_mean_size": 5.5}, "PBEsol against r²SCAN+rVV10": {"on_each_member's_sign": {"agree": 4, "disagree": 0}, "on_each_pair's_order": {"agree": 5, "disagree": 0, "too_close_to_tell": 1}, "mean_difference": 0.0025, "mean_absolute_difference_as_percent_of_the_mean_size": 4.2, "mean_absolute_difference_in_changes_between_members_as_percent_of_their_mean_size": 18.0}, "LDA against r²SCAN+rVV10": {"on_each_member's_sign": {"agree": 4, "disagree": 0}, "on_each_pair's_order": {"agree": 5, "disagree": 1}, "mean_difference": 0.075, "mean_absolute_difference_as_percent_of_the_mean_size": 14.0, "mean_absolute_difference_in_changes_between_members_as_percent_of_their_mean_size": 20.3}}}, {"quantity": "the wurtzite phase's d33 with its plane clamped, in pm/V", "methods_and_checks": ["DFT, for one domain at 0 K, from structures that the learned potential PET-MAD proposed. Each functional has its own relaxations. This quantity wasn't checked against measurements in GaN."], "members": [{"member": "n = 0 (Ga48N48)", "r²SCAN+rVV10": 1.31, "r²SCAN": 1.17, "PBEsol": 1.29, "LDA": 1.35}, {"member": "n = 4 (Ga44La4N48)", "r²SCAN+rVV10": 1.81, "r²SCAN": 1.66, "PBEsol": 1.92, "LDA": 1.99}, {"member": "n = 8 (Ga40La8N48)", "r²SCAN+rVV10": 2.05, "r²SCAN": 1.84, "PBEsol": 2.28, "LDA": 2.4}, {"member": "n = 16 (Ga32La16N48)", "r²SCAN+rVV10": 1.13, "r²SCAN": 0.77, "PBEsol": 1.27, "LDA": 1.41}], "agreement": {"margin": 0.05, "all methods": {"on_each_member's_sign": {"agree": 4, "disagree": 0}, "on_each_pair's_order": {"agree": 5, "disagree": 1}}, "r²SCAN against r²SCAN+rVV10": {"on_each_member's_sign": {"agree": 4, "disagree": 0}, "on_each_pair's_order": {"agree": 6, "disagree": 0}, "mean_difference": -0.215, "mean_absolute_difference_as_percent_of_the_mean_size": 13.7, "mean_absolute_difference_in_changes_between_members_as_percent_of_their_mean_size": 22.1}, "PBEsol against r²SCAN+rVV10": {"on_each_member's_sign": {"agree": 4, "disagree": 0}, "on_each_pair's_order": {"agree": 5, "disagree": 0, "too_close_to_tell": 1}, "mean_difference": 0.115, "mean_absolute_difference_as_percent_of_the_mean_size": 7.9, "mean_absolute_difference_in_changes_between_members_as_percent_of_their_mean_size": 23.9}, "LDA against r²SCAN+rVV10": {"on_each_member's_sign": {"agree": 4, "disagree": 0}, "on_each_pair's_order": {"agree": 5, "disagree": 1}, "mean_difference": 0.213, "mean_absolute_difference_as_percent_of_the_mean_size": 13.5, "mean_absolute_difference_in_changes_between_members_as_percent_of_their_mean_size": 31.6}}}, {"quantity": "the wurtzite phase's thickness coupling kt², in %", "methods_and_checks": ["DFT, for one domain at 0 K, from structures that the learned potential PET-MAD proposed. Each functional has its own relaxations. This quantity wasn't checked against measurements in GaN."], "members": [{"member": "n = 0 (Ga48N48)", "r²SCAN+rVV10": 0.8, "r²SCAN": 0.7, "PBEsol": 0.7, "LDA": 0.9}, {"member": "n = 4 (Ga44La4N48)", "r²SCAN+rVV10": 1.1, "r²SCAN": 0.9, "PBEsol": 1.1, "LDA": 1.3}, {"member": "n = 8 (Ga40La8N48)", "r²SCAN+rVV10": 1.0, "r²SCAN": 0.8, "PBEsol": 1.1, "LDA": 1.4}, {"member": "n = 16 (Ga32La16N48)", "r²SCAN+rVV10": 0.2, "r²SCAN": 0.1, "PBEsol": 0.2, "LDA": 0.3}], "agreement": {"margin": 0.15, "all methods": {"on_each_member's_sign": {"agree": 3, "disagree": 0, "too_close_to_tell": 1}, "on_each_pair's_order": {"agree": 4, "disagree": 0, "too_close_to_tell": 2}}, "r²SCAN against r²SCAN+rVV10": {"on_each_member's_sign": {"agree": 3, "disagree": 0, "too_close_to_tell": 1}, "on_each_pair's_order": {"agree": 4, "disagree": 0, "too_close_to_tell": 2}, "mean_difference": -0.15, "mean_absolute_difference_as_percent_of_the_mean_size": 19.4, "mean_absolute_difference_in_changes_between_members_as_percent_of_their_mean_size": 13.8}, "PBEsol against r²SCAN+rVV10": {"on_each_member's_sign": {"agree": 4, "disagree": 0}, "on_each_pair's_order": {"agree": 5, "disagree": 0, "too_close_to_tell": 1}, "mean_difference": 0.0, "mean_absolute_difference_as_percent_of_the_mean_size": 6.5, "mean_absolute_difference_in_changes_between_members_as_percent_of_their_mean_size": 20.7}, "LDA against r²SCAN+rVV10": {"on_each_member's_sign": {"agree": 4, "disagree": 0}, "on_each_pair's_order": {"agree": 5, "disagree": 0, "too_close_to_tell": 1}, "mean_difference": 0.2, "mean_absolute_difference_as_percent_of_the_mean_size": 25.8, "mean_absolute_difference_in_changes_between_members_as_percent_of_their_mean_size": 34.5}}}, {"quantity": "the wurtzite phase's C33, in GPa", "methods_and_checks": ["DFT, for one domain at 0 K, from structures that the learned potential PET-MAD proposed. Each functional has its own relaxations. Against measurements, the stiffness of stress-free cells in r²SCAN+rVV10 had errors of −2 to +5% (5 values) in GaN."], "members": [{"member": "n = 0 (Ga48N48)", "r²SCAN+rVV10": 449.0, "r²SCAN": 443.0, "PBEsol": 425.0, "LDA": 455.0}, {"member": "n = 4 (Ga44La4N48)", "r²SCAN+rVV10": 365.0, "r²SCAN": 360.0, "PBEsol": 343.0, "LDA": 367.0}, {"member": "n = 8 (Ga40La8N48)", "r²SCAN+rVV10": 311.0, "r²SCAN": 306.0, "PBEsol": 291.0, "LDA": 311.0}, {"member": "n = 16 (Ga32La16N48)", "r²SCAN+rVV10": 225.0, "r²SCAN": 215.0, "PBEsol": 219.0, "LDA": 238.0}], "agreement": {"margin": 1.5, "all methods": {"on_each_member's_sign": {"agree": 4, "disagree": 0}, "on_each_pair's_order": {"agree": 6, "disagree": 0}}, "r²SCAN against r²SCAN+rVV10": {"on_each_member's_sign": {"agree": 4, "disagree": 0}, "on_each_pair's_order": {"agree": 6, "disagree": 0}, "mean_difference": -6.5, "mean_absolute_difference_as_percent_of_the_mean_size": 1.9, "mean_absolute_difference_in_changes_between_members_as_percent_of_their_mean_size": 2.2}, "PBEsol against r²SCAN+rVV10": {"on_each_member's_sign": {"agree": 4, "disagree": 0}, "on_each_pair's_order": {"agree": 6, "disagree": 0}, "mean_difference": -18.0, "mean_absolute_difference_as_percent_of_the_mean_size": 5.3, "mean_absolute_difference_in_changes_between_members_as_percent_of_their_mean_size": 7.7}, "LDA against r²SCAN+rVV10": {"on_each_member's_sign": {"agree": 4, "disagree": 0}, "on_each_pair's_order": {"agree": 6, "disagree": 0}, "mean_difference": 5.25, "mean_absolute_difference_as_percent_of_the_mean_size": 1.6, "mean_absolute_difference_in_changes_between_members_as_percent_of_their_mean_size": 5.9}}}]}